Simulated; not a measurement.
{"formula": "Ba6Te3SI2", "space_group": "C2/m", "property": "plasma frequency and Fermi velocity", "method": {"name": "r²SCAN+rVV10", "program": "The DFT code and BoltzTraP2 26.3.1", "known_error": "In our tests on 28 metals, its plasma frequencies missed the measured ones by 13% in the median and were mostly too high, most of all in the magnets Fe and FeSn, at 1.7 and 2.6 times the measured."}, "notes": ["BoltzTraP2 interpolated the bands from 366 irreducible k-points. The sums over the Fermi surface are at 300 K, without spin–orbit coupling. The plasma frequency is Drude's, unscreened. All electrons are taken to have one mean free path λ, which isn't calculated. Correlations that make electrons heavier are left out."], "structure": {"cell": {"a": 8.503, "b": 14.674, "c": 8.288, "beta": 109.89}, "sites": [["Ba", "4i", 0.276, 0, 0.7535], ["Ba", "8j", 0.2369, 0.3452, 0.7476], ["Te", "2a", 0, 0, 0], ["Te", "4g", 0, 0.3247, 0], ["S", "2d", 0, 0.5, 0.5], ["I", "4h", 0, 0.1649, 0.5]], "relaxed_in": "r²SCAN+rVV10", "starting_structure": "a calculated one from the Alexandria database"}, "values": {"plasma_frequency_eV": 2.94, "rms_fermi_velocity_1e5_m_per_s": 6.19, "resistivity_times_mean_free_path_1e-16_ohm_m2": 36.2, "lowest_plasma_frequency_eV": 2.73, "highest_plasma_frequency_eV": 3.06, "resistivity_times_mean_free_path_along_best_axis_1e-16_ohm_m2": 33.6, "resistivity_times_mean_free_path_along_worst_axis_1e-16_ohm_m2": 41.4}, "ground_state": {"method": "r²SCAN+rVV10", "program": "dft", "energy_above_hull_meV_per_atom": 25, "magnetic_order": "none"}, "notes_on_the_results": {"notes": ["The plasma frequency is 3.06 eV along b, 3.02 at 11° from [10−1] and 2.73 at 12° from [101], with a root mean square of 2.94. On their own k-mesh, these sums have 0.35 states per eV and atom at the Fermi level.", "The resistivity times λ is 33.6 × 10⁻¹⁶ Ω m² along b, 34.4 at 14° from [10−1] and 41.4 at 16° from [101], with a harmonic mean of 36.2."]}, "run_times": {"this_property": ["r²SCAN+rVV10 single point with band energies, 5 runs (12 atoms, 96 k-points): from 23 s (bands at 55 k-points) to 72 s (bands at 320 k-points) on 16 vCPUs (Intel Xeon), summing to 4.3 min.", "BoltzTraP2, band interpolation and Boltzmann transport, 3 runs (12 atoms): from 4 s (5 bands, 366 irreducible k-points) to 6 s (6 bands, 150 irreducible k-points) on 4 vCPUs (AMD EPYC), summing to 16 s.", "Together these used 70 vCPU-minutes."]}}